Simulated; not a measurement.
{"formula": "Co3Se4", "space_group": "C2/m", "property": "magnetic ground state among collinear orders", "method": {"name": "r²SCAN", "program": "dft", "known_error": "On metals of V to Ni other than oxides and halides in our tests, it told rightly whether a magnet has a net moment or is an antiferromagnet in 82 of 96, made strong magnets' net moments 14% too large on average, and gave moments to 13 of 22 that have no magnetic order. Its competing phases and elements may have used one too. Put on one zero, their energies agreed within 0.13 meV per atom in nine of ten, but about one magnetic run in fifty ended in another state."}, "notes": ["The moments are spins alone, and a site's is that within a sphere whose radius is about 0.4 of its atom's shortest bond.", "A label such as Co1 counts that element's sites, in the structure's order.", "A real form can lie above another if it is made at high pressure or temperature. DFT can also misrank two forms, as r²SCAN puts rutile above anatase, and hcp Co above bcc.", "r²SCAN can give a metal moments that are too large, or that the real one lacks, and can choose the wrong order."], "caution": "Some of these results are doubtful; see the notes after them.", "values": {"magnetic_order": "antiferromagnetic", "kind_of_order_is_decided_in_this_method": true, "net_moment_μB_per_formula_unit": 0.0, "site_moments_μB": {"Co1": [2.09, -2.09], "Co2": [0.1, -0.1]}, "list_of_orders": [{"order": "the ground state's order (spins opposed in all of the Co1–Co1 pairs at 3.58 Å, none at 6.17 Å and half at 6.40 Å)", "energy_meV_per_magnetic_atom": -69}, {"order": "spins opposed in all of the Co1–Co1 pairs at 3.58 Å, all at 6.17 Å and half at 6.40 Å", "energy_meV_per_magnetic_atom": -66}, {"order": "spins opposed in none of the Co1–Co1 pairs at 3.58 Å, none at 6.17 Å and all at 6.40 Å", "energy_meV_per_magnetic_atom": -35}, {"order": "spins opposed in none of the Co1–Co1 pairs at 3.58 Å, all at 6.17 Å and half at 6.40 Å", "energy_meV_per_magnetic_atom": -27}, {"order": "parallel spins", "energy_meV_per_magnetic_atom": 0}]}, "structure": {"cell": {"a": 12.323, "b": 3.57, "c": 6.181, "beta": 119.66}, "sites": [["Co", "2a", 0, 0, 0], ["Co", "4i", 0.2544, 0, 0.2438], ["Se", "4i", 0.1337, 0, 0.8035], ["Se", "4i", 0.3633, 0, 0.6968]], "relaxed_in": "r²SCAN", "starting_structure": "a measured one from the Crystallography Open Database"}, "ground_state": {"method": "r²SCAN", "program": "dft", "energy_above_hull_meV_per_atom": 36}, "notes_on_the_results": {"notes": ["By their coarse meshes of k-points, the list's energies can be several meV off.", "The crystal lies 36 meV per atom above another structure of this formula, one from the Materials Project in space group Fd-3m.", "Spins are opposed in all of the Co1–Co1 pairs at 3.57 Å. The spins form alternating (110) layers, 3.4 Å apart.", "This is the lowest state found from 20 collinear starts. The list's distances and energies, per magnetic atom, are from rougher runs with fewer k-points, on the structure relaxed from parallel spins. With the two compared states relaxed and with the full k-points, this state lies 74 meV per magnetic atom below parallel spins. The list leaves out further states, from +3.7 up. The atoms that count as magnetic here are 1/3 of the Co.", "The ground state's bands, in r²SCAN, touch or overlap only slightly, and that functional can close a real gap."]}}